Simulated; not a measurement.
{"material": "FeB₄ on ZnO(10-10)", "family": "contacts to zinc oxide and gallium oxide", "design": {"semiconductor": "ZnO", "face": "(10-10)", "contact": "FeB4"}, "name": "FeB₄ on ZnO(10-10)", "semiconductor": "ZnO", "semiconductor_face": "(10-10)", "contact": "FeB4", "contact_structure": "relaxed from COD 1512396", "contact_space_group": "Pnnm", "spin": "none, so any magnetic order is left out", "terminating_element": null, "segregated_element": null, "method": "Periodic cells of alternating semiconductor and contact, each with two interfaces and its own orientation of the contact, which takes the strain. The learned potential PET-MAD chose each cell's endings and arrangement. Our DFT code then relaxed all but the semiconductor's middle in r²SCAN (PAW, 480 eV). A barrier joins r²SCAN's Fermi level to the bulk's HSE06 band edges through the electrostatic potential in that middle, with spin–orbit coupling in the valence edge. It and the interface energy are means of the cell's two interfaces. The interface energy is against the bulk semiconductor and the strained contact, whose strain energy is the learned potential's, at the chemical potentials given, which are in the middle of any range that is left free, and against the pure element for any added atoms. That with no reservoir has each cell at the potentials that favour it least, of those that the two crystals allow. A relaxation has settled once its forces are under 0.12 eV/Å and the next step promises under 0.03 eV, or once they are under 0.35 eV/Å and two steps have gained under 0.03 eV.", "check_against_measurements": {"summary": "This method failed its comparison with measurements on such contacts. Against published electron barriers of 28 contacts on ZnO and β-Ga₂O₃, it was 0.57 eV off (root mean square), and 0.28 eV too low on average. The difference between two contacts was 0.75 eV off, which is worse than the 0.25 eV of predicting none, as it makes barriers vary with the metal far more than measured ones do. Compounds and interface energies are unchecked. That comparison came before the search was made to favour stoichiometric faces, and a rerun of most of its cases was still worse than predicting none. The calculated gaps of ZnO and β-Ga₂O₃ are only 2.50 and 4.19 eV, against a measured 3.35 (as quoted in Allen's thesis, University of Canterbury, 2008) and 4.88 (as quoted by Mock et al., Physical Review B 96, 245205, 2017), so hole barriers are probably too low. So these values are this method's, and aren't known to be a real contact's.", "properties": {}}, "notes": ["with one cell, the barrier is that of the arrangement found, and another search could give a different one", "every interface is clean and at 0 K; the search lets the outer 3 to 4 Å of each crystal mix, which for a reactive metal can take up most or all of the contact, as that may be only 11 Å thick", "the search is short and can miss the lowest arrangement, and the barriers have no image lowering or band bending", "the k-mesh is shifted to leave out the zone's centre, so states at a band's very edge aren't sampled; a negative barrier means that the Fermi level lies in the band, and its size is rough", "VASP supplied the band edges' small steps from the k-mesh to the true extrema, and the spin–orbit shift", "in choosing the cells, any more or less O than a stoichiometric face has was priced at whichever end of the semiconductor's range of chemical potentials favours it least"], "caution": "Some of these results are doubtful; see the notes after them.", "electron_barrier_eV": -0.33, "hole_barrier_eV": 2.83, "hse06_band_gap_eV": 2.5, "interface_energy_J_per_m2": 1.77, "interface_energy_with_no_reservoir_J_per_m2": 2.01, "values_are": "means over the cells", "cells_without_a_result": 0, "barrier_standard_error_eV": 0.27, "barrier_standard_error_is": "from the 0.27 eV by which such a contact's cells usually scatter", "chemical_potentials_against_the_elements_eV": {"Zn": -1.64, "O": -1.64, "Fe": -0.23, "B": -0.06}, "cells": [{"contact_face": "(001)", "contact_strains_percent": [-0.5, -4.3], "area_angstrom2": 67.7, "formula": "B109Fe29O61Zn60", "electron_barrier_eV": -0.33, "hole_barrier_eV": 2.83, "interface_energy_J_per_m2": 1.77, "rough_electron_barriers_at_the_semiconductors_upper_and_lower_faces_from_the_field_in_its_middle_eV": [-0.43, -0.23], "k_mesh": [6, 2, 1], "largest_force_eV_per_angstrom": 0.098, "relaxation_settled": true, "thickest_mixed_layer_angstrom": 0.2, "contact_atoms": 138, "contact_atoms_over_3.6_angstrom_from_the_semiconductors": 95, "structure_from_the_learned_potential": {"lattice_angstrom": [[0.0, 5.226, 0.0], [-12.955, 0.0, 0.0], [1.59, 0.545, 36.236]], "species": ["B", "B", "B", "B", "Fe", "B", "B", "B", "B", "B", "B", "B", "Fe", "B", "Fe", "B", "B", "B", "Fe", "B", "B", "Fe", "B", "B", "B", "B", "B", "Fe", "B", "B", "Fe", "B", "Fe", "B", "B", "Fe", "B", "B", "B", "Fe", "B", "B", "B", "O", "B", "B", "B", "Zn", "O", "Zn", "Zn", "Zn", "O", "O", "O", "O", "O", "O", "O", "Zn", "Zn", "Zn", "Zn", "Zn", "O", "Zn", "Zn", "Zn", "O", "O", "O", "O", "O", "O", "O", "Zn", "Zn", "Zn", "Zn", "Zn", "O", "Zn", "O", "Zn", "O", "Zn", "O", "Zn", "O", "Zn", "O", "Zn", "O", "Zn", "O", "Zn", "O", "Zn", "O", "Zn", "O", "Zn", "O", "Zn", "O", "Zn", "O", "Zn", "O", "Zn", "O", "Zn", "O", "Zn", "O", "Zn", "O", "Zn", "O", "Zn", "O", "Zn", "O", "Zn", "O", "Zn", "O", "Zn", "O", "Zn", "O", "Zn", "O", "Zn", "O", "Zn", "O", "Zn", "O", "Zn", "O", "Zn", "O", "O", "Zn", "O", "Zn", "Zn", "O", "Zn", "O", "Zn", "Zn", "O", "Zn", "O", "Zn", "O", "O", "O", "O", "O", "Zn", "O", "Zn", "Zn", "Zn", "B", "B", "B", "B", "Fe", "B", "Fe", "B", "B", "B", "B", "B", "B", "B", "Fe", "Fe", "B", "Fe", "B", "B", "B", "B", "B", "Fe", "B", "B", "B", "B", "B", "B", "B", "Fe", "Fe", "B", "Fe", "B", "B", "B", "B", "B", "Fe", "B", "B", "B", "B", "B", "B", "B", "B", "B", "Fe", "Fe", "Fe", "B", "B", "B", "B", "B", "B", "B", "B", "B", "B", "B", "B", "B", "B", "B", "Fe", "Fe", "Fe", "B", "B", "B", "B", "B", "B", "B", "B", "B", "Fe", "Fe", "Fe", "B", "B", "B", "B", "B", "B", "B", "B", "B"], "cartesian_positions_angstrom": [[-5.554, 2.272, -15.933], [-5.209, 0.658, -15.943], [-7.0, 0.947, -15.915], [-9.836, 2.237, -15.71], [-6.295, 4.236, -15.94], [-2.723, 0.991, -15.788], [-7.322, 2.565, -15.832], [-1.327, 2.3, -15.726], [-0.93, 0.655, -15.708], [-3.187, 2.624, -15.759], [-11.638, 2.574, -15.645], [-11.238, 0.933, -15.646], [-2.035, 4.243, -15.691], [-9.356, 0.615, -15.644], [-10.537, 4.214, -15.605], [-5.138, 4.964, -14.477], [-7.625, 3.512, -14.368], [-3.218, 5.253, -14.338], [-4.275, 1.643, -14.347], [-9.31, 3.185, -14.213], [-3.633, 3.594, -14.287], [-12.82, 1.588, -14.285], [-0.894, 3.259, -14.202], [-12.06, 3.547, -14.161], [-0.525, 4.904, -14.175], [-8.88, 4.846, -14.141], [-11.688, 5.203, -14.064], [-8.111, 1.52, -14.202], [-6.951, 4.994, -14.099], [-6.024, 1.035, -13.334], [-6.16, 3.0, -13.034], [-9.724, 2.186, -12.896], [-10.478, 4.075, -12.895], [-1.171, 0.742, -12.845], [-2.914, 1.057, -12.868], [-2.019, 4.252, -12.808], [-1.409, 2.329, -12.783], [-11.078, 0.921, -12.744], [-9.346, 0.58, -12.669], [-4.425, 4.876, -12.704], [-3.582, 2.876, -12.696], [-4.672, 1.589, -12.274], [-7.287, 3.11, -11.646], [-11.718, 1.559, -11.6], [-11.199, 2.873, -11.489], [-4.909, 3.254, -11.503], [-1.592, 3.252, -11.311], [-8.3, 0.226, -10.77], [-7.933, 3.204, -10.495], [-1.668, 0.208, -10.567], [-4.916, 0.199, -10.42], [-11.337, 5.241, -10.325], [-11.286, 3.254, -10.11], [-4.873, 3.266, -10.081], [-1.58, 2.958, -10.025], [-6.629, 0.569, -9.506], [-9.7, 0.6, -9.375], [-0.078, 0.467, -9.379], [-3.234, 0.559, -9.377], [-9.598, 2.528, -9.298], [-6.472, 2.473, -9.201], [-12.832, 2.383, -9.142], [-3.314, 2.484, -9.149], [-6.52, 5.207, -7.563], [-9.668, 3.221, -7.514], [-9.705, 5.205, -7.483], [-3.243, 5.187, -7.473], [-0.027, 5.149, -7.458], [-6.495, 3.23, -7.462], [-12.928, 3.178, -7.409], [-3.244, 3.214, -7.391], [-4.9, 0.606, -6.609], [-11.337, 0.594, -6.579], [-8.093, 0.614, -6.565], [-1.63, 0.595, -6.549], [-11.277, 2.574, -6.504], [-1.61, 2.568, -6.477], [-4.884, 2.583, -6.481], [-8.094, 2.585, -6.486], [-4.862, 0.018, -4.68], [-4.862, 3.26, -4.669], [-1.621, 0.001, -4.646], [-1.617, 3.251, -4.662], [-11.337, 0.006, -4.662], [-11.327, 3.249, -4.684], [-8.094, 0.011, -4.66], [-8.098, 3.256, -4.673], [-6.478, 2.62, -3.74], [-6.478, 0.64, -3.74], [-3.239, 2.62, -3.74], [-3.239, 0.64, -3.74], [0.0, 2.62, -3.74], [0.0, 0.64, -3.74], [-9.716, 2.62, -3.74], [-9.716, 0.64, -3.74], [-3.239, 0.008, -1.87], [-3.239, 3.253, -1.87], [0.0, 0.008, -1.87], [0.0, 3.253, -1.87], [-9.716, 0.008, -1.87], [-9.716, 3.253, -1.87], [-6.478, 0.008, -1.87], [-6.478, 3.253, -1.87], [-4.858, 2.62, -0.935], [-4.858, 0.64, -0.935], [-1.619, 2.62, -0.935], [-1.619, 0.64, -0.935], [-11.336, 2.62, -0.935], [-11.336, 0.64, -0.935], [-8.097, 2.62, -0.935], [-8.097, 0.64, -0.935], [-1.619, 0.008, 0.935], [-1.619, 3.253, 0.935], [-11.336, 0.008, 0.935], [-11.336, 3.253, 0.935], [-8.097, 0.008, 0.935], [-8.097, 3.253, 0.935], [-4.858, 0.008, 0.935], [-4.858, 3.253, 0.935], [-3.239, 2.62, 1.87], [-3.239, 0.64, 1.87], [0.0, 2.62, 1.87], [0.0, 0.64, 1.87], [-9.716, 2.62, 1.87], [-9.716, 0.64, 1.87], [-6.478, 2.62, 1.87], [-6.478, 0.64, 1.87], [0.0, 0.008, 3.74], [0.0, 3.253, 3.74], [-9.716, 0.008, 3.74], [-9.716, 3.253, 3.74], [-6.478, 0.008, 3.74], [-6.478, 3.253, 3.74], [-3.239, 0.008, 3.74], [-3.239, 3.253, 3.74], [-1.631, 2.569, 4.548], [-1.625, 0.611, 4.699], [-11.331, 2.593, 4.575], [-11.334, 0.625, 4.682], [-8.096, 2.608, 4.65], [-8.095, 0.62, 4.745], [-4.844, 2.623, 4.665], [-4.868, 0.633, 4.748], [-1.638, 3.252, 6.371], [-11.343, 5.184, 6.512], [-11.296, 3.222, 6.461], [-1.71, -0.021, 6.57], [-8.063, 5.202, 6.606], [-4.791, 3.267, 6.564], [-4.878, 0.028, 6.629], [-8.1, 3.212, 6.59], [-0.032, 2.532, 7.083], [-6.429, 2.559, 7.344], [-0.027, 0.595, 7.428], [-9.737, 2.551, 7.38], [-9.731, 0.597, 7.512], [-3.152, 2.655, 7.468], [-3.264, 0.706, 7.602], [-6.51, 0.58, 7.676], [-2.291, 3.675, 8.976], [-12.911, 3.105, 9.023], [-6.146, 2.921, 9.234], [-12.744, 0.378, 9.334], [-10.502, 3.245, 9.337], [-9.956, 0.178, 9.377], [-3.349, 0.07, 9.474], [-6.579, 0.542, 9.655], [-1.185, 3.509, 9.732], [-11.774, 2.666, 9.776], [-5.498, 3.612, 10.091], [-9.873, 3.071, 10.68], [-11.38, 1.241, 11.05], [-3.85, 1.213, 11.313], [-4.764, 4.745, 11.352], [-7.751, 1.142, 11.38], [-9.478, 1.459, 11.31], [-1.253, 3.022, 11.409], [-5.577, 1.397, 11.49], [-0.836, 1.432, 11.452], [-8.32, 2.781, 11.491], [-4.34, 2.806, 11.467], [-9.038, 4.713, 11.517], [-0.347, 4.734, 11.52], [-12.483, 2.733, 11.612], [-2.605, 2.137, 12.779], [-3.705, 3.791, 12.787], [-1.883, 4.058, 12.779], [-3.302, 0.2, 12.794], [-1.508, 0.488, 12.785], [-10.126, 0.589, 12.808], [-6.817, 2.116, 12.942], [-7.883, 3.753, 12.857], [-7.53, 0.178, 12.914], [-6.108, 4.084, 12.912], [-5.742, 0.462, 12.935], [-11.857, 0.235, 12.914], [-12.17, 3.808, 12.923], [-10.45, 4.152, 12.975], [-11.189, 2.184, 13.21], [-0.434, 4.758, 14.33], [-1.545, 3.114, 14.33], [-8.978, 4.782, 14.386], [-3.573, 1.17, 14.353], [-7.894, 1.179, 14.397], [-5.748, 3.12, 14.402], [-1.16, 1.486, 14.359], [-3.953, 2.808, 14.37], [-4.668, 4.76, 14.427], [-5.38, 1.478, 14.407], [-8.272, 2.818, 14.419], [-9.657, 1.491, 14.407], [-10.027, 3.156, 14.436], [-12.331, 1.167, 14.421], [-12.703, 2.837, 14.421], [-10.462, 4.119, 15.93], [-1.802, 4.101, 15.888], [-6.14, 4.101, 15.917], [-11.179, 2.159, 15.863], [-2.523, 2.148, 15.918], [-6.857, 2.157, 15.925], [-7.579, 0.211, 15.933], [-11.892, 0.202, 15.921], [-3.238, 0.202, 15.891], [-10.066, 0.515, 15.918], [-1.425, 0.511, 15.906], [-5.768, 0.515, 15.907], [-7.953, 3.8, 15.936], [-12.286, 3.806, 15.904], [-3.601, 3.785, 15.896], [-7.97, 1.174, 17.441], [-12.191, 1.191, 17.466], [-3.619, 1.174, 17.385], [-9.764, 1.489, 17.47], [-1.044, 1.493, 17.416], [-5.412, 1.488, 17.405], [-9.05, 4.765, 17.47], [-0.322, 4.775, 17.446], [-4.696, 4.762, 17.428], [-8.33, 2.822, 17.45], [-12.568, 2.827, 17.45], [-3.987, 2.818, 17.392], [-10.139, 3.124, 17.471], [-1.404, 3.142, 17.399], [-5.79, 3.127, 17.422], [-10.439, 4.101, 19.037], [-1.788, 4.123, 18.912], [-6.192, 4.084, 18.912], [-11.155, 2.155, 19.035], [-2.502, 2.16, 18.851], [-6.89, 2.15, 18.908], [-7.613, 0.198, 18.979], [-11.88, 0.216, 19.023], [-3.205, 0.213, 18.862], [-10.04, 0.509, 19.059], [-1.408, 0.533, 18.934], [-5.817, 0.505, 18.903], [-7.982, 3.786, 18.997], [-12.257, 3.806, 19.014], [-3.571, 3.796, 18.884]]}, "structure_relaxed_in_r2scan": {"lattice_angstrom": [[0.0, 5.226, 0.0], [-12.955, 0.0, 0.0], [1.581, 0.543, 36.322]], "species": ["B", "B", "B", "B", "Fe", "B", "B", "B", "B", "B", "B", "B", "Fe", "B", "Fe", "B", "B", "B", "Fe", "B", "B", "Fe", "B", "B", "B", "B", "B", "Fe", "B", "B", "Fe", "B", "Fe", "B", "B", "Fe", "B", "B", "B", "Fe", "B", "B", "B", "O", "B", "B", "B", "Zn", "O", "Zn", "Zn", "Zn", "O", "O", "O", "O", "O", "O", "O", "Zn", "Zn", "Zn", "Zn", "Zn", "O", "Zn", "Zn", "Zn", "O", "O", "O", "O", "O", "O", "O", "Zn", "Zn", "Zn", "Zn", "Zn", "O", "Zn", "O", "Zn", "O", "Zn", "O", "Zn", "O", "Zn", "O", "Zn", "O", "Zn", "O", "Zn", "O", "Zn", "O", "Zn", "O", "Zn", "O", "Zn", "O", "Zn", "O", "Zn", "O", "Zn", "O", "Zn", "O", "Zn", "O", "Zn", "O", "Zn", "O", "Zn", "O", "Zn", "O", "Zn", "O", "Zn", "O", "Zn", "O", "Zn", "O", "Zn", "O", "Zn", "O", "Zn", "O", "Zn", "O", "Zn", "O", "Zn", "O", "O", "Zn", "O", "Zn", "Zn", "O", "Zn", "O", "Zn", "Zn", "O", "Zn", "O", "Zn", "O", "O", "O", "O", "O", "Zn", "O", "Zn", "Zn", "Zn", "B", "B", "B", "B", "Fe", "B", "Fe", "B", "B", "B", "B", "B", "B", "B", "Fe", "Fe", "B", "Fe", "B", "B", "B", "B", "B", "Fe", "B", "B", "B", "B", "B", "B", "B", "Fe", "Fe", "B", "Fe", "B", "B", "B", "B", "B", "Fe", "B", "B", "B", "B", "B", "B", "B", "B", "B", "Fe", "Fe", "Fe", "B", "B", "B", "B", "B", "B", "B", "B", "B", "B", "B", "B", "B", "B", "B", "Fe", "Fe", "Fe", "B", "B", "B", "B", "B", "B", "B", "B", "B", "Fe", "Fe", "Fe", "B", "B", "B", "B", "B", "B", "B", "B", "B"], "cartesian_positions_angstrom": [[-5.573, 2.32, -15.952], [-5.268, 0.709, -15.99], [-7.003, 1.012, -15.975], [-9.829, 2.26, -15.73], [-6.306, 4.281, -16.027], [-2.724, 0.999, -15.845], [-7.31, 2.623, -15.861], [-1.299, 2.321, -15.766], [-0.919, 0.678, -15.748], [-3.164, 2.629, -15.815], [-11.658, 2.581, -15.677], [-11.293, 0.942, -15.68], [-2.012, 4.261, -15.806], [-9.384, 0.626, -15.684], [-10.572, 4.223, -15.689], [-4.934, 4.841, -14.714], [-7.593, 3.567, -14.393], [-3.258, 5.239, -14.39], [-4.292, 1.637, -14.408], [-9.259, 3.22, -14.228], [-3.658, 3.6, -14.363], [-12.83, 1.606, -14.309], [-0.908, 3.272, -14.233], [-12.088, 3.555, -14.145], [-0.572, 4.926, -14.206], [-8.947, 4.866, -14.195], [-11.738, 5.218, -14.057], [-8.107, 1.534, -14.254], [-6.548, 4.778, -13.888], [-6.145, 1.099, -13.273], [-6.333, 2.956, -12.852], [-9.713, 2.21, -12.913], [-10.504, 4.087, -12.964], [-1.256, 0.77, -12.826], [-3.014, 1.017, -12.928], [-2.117, 4.281, -12.897], [-1.46, 2.353, -12.803], [-11.086, 0.919, -12.764], [-9.349, 0.603, -12.733], [-4.657, 4.891, -12.801], [-3.574, 2.824, -12.793], [-4.756, 1.629, -12.331], [-7.467, 3.136, -11.49], [-11.71, 1.568, -11.609], [-11.203, 2.89, -11.52], [-4.875, 3.247, -11.536], [-1.616, 3.216, -11.379], [-8.329, 0.303, -10.801], [-8.012, 3.239, -10.29], [-1.646, 0.169, -10.605], [-4.91, 0.2, -10.461], [-11.328, 5.263, -10.35], [-11.296, 3.279, -10.134], [-4.796, 3.29, -10.106], [-1.575, 3.12, -10.046], [-6.62, 0.606, -9.527], [-9.716, 0.631, -9.355], [-0.088, 0.499, -9.39], [-3.222, 0.59, -9.42], [-9.642, 2.562, -9.26], [-6.406, 2.505, -9.219], [-12.85, 2.416, -9.191], [-3.258, 2.508, -9.158], [-6.521, 5.226, -7.599], [-9.685, 3.24, -7.467], [-9.704, 5.222, -7.485], [-3.24, 5.206, -7.515], [-0.028, 5.16, -7.487], [-6.477, 3.25, -7.466], [-12.933, 3.187, -7.432], [-3.232, 3.235, -7.396], [-4.892, 0.62, -6.624], [-11.35, 0.602, -6.577], [-8.083, 0.628, -6.568], [-1.633, 0.603, -6.559], [-11.299, 2.58, -6.5], [-1.603, 2.575, -6.483], [-4.872, 2.597, -6.488], [-8.082, 2.601, -6.496], [-4.863, 0.023, -4.699], [-4.86, 3.266, -4.667], [-1.621, 0.005, -4.661], [-1.617, 3.254, -4.661], [-11.337, 0.008, -4.671], [-11.331, 3.252, -4.674], [-8.093, 0.014, -4.671], [-8.096, 3.26, -4.669], [-6.478, 2.62, -3.74], [-6.478, 0.64, -3.74], [-3.239, 2.62, -3.74], [-3.239, 0.64, -3.74], [0.0, 2.62, -3.74], [0.0, 0.64, -3.74], [-9.716, 2.62, -3.74], [-9.716, 0.64, -3.74], [-3.239, 0.008, -1.87], [-3.239, 3.253, -1.87], [0.0, 0.008, -1.87], [0.0, 3.253, -1.87], [-9.716, 0.008, -1.87], [-9.716, 3.253, -1.87], [-6.478, 0.008, -1.87], [-6.478, 3.253, -1.87], [-4.858, 2.62, -0.935], [-4.858, 0.64, -0.935], [-1.619, 2.62, -0.935], [-1.619, 0.64, -0.935], [-11.336, 2.62, -0.935], [-11.336, 0.64, -0.935], [-8.097, 2.62, -0.935], [-8.097, 0.64, -0.935], [-1.619, 0.008, 0.935], [-1.619, 3.253, 0.935], [-11.336, 0.008, 0.935], [-11.336, 3.253, 0.935], [-8.097, 0.008, 0.935], [-8.097, 3.253, 0.935], [-4.858, 0.008, 0.935], [-4.858, 3.253, 0.935], [-3.239, 2.62, 1.87], [-3.239, 0.64, 1.87], [0.0, 2.62, 1.87], [0.0, 0.64, 1.87], [-9.716, 2.62, 1.87], [-9.716, 0.64, 1.87], [-6.478, 2.62, 1.87], [-6.478, 0.64, 1.87], [0.0, 0.008, 3.74], [0.0, 3.253, 3.74], [-9.716, 0.008, 3.74], [-9.716, 3.253, 3.74], [-6.478, 0.008, 3.74], [-6.478, 3.253, 3.74], [-3.239, 0.008, 3.74], [-3.239, 3.253, 3.74], [-1.634, 2.569, 4.559], [-1.623, 0.611, 4.697], [-11.331, 2.594, 4.588], [-11.334, 0.625, 4.688], [-8.094, 2.607, 4.666], [-8.094, 0.618, 4.75], [-4.842, 2.62, 4.666], [-4.869, 0.633, 4.743], [-1.64, 3.257, 6.372], [-11.355, 5.19, 6.53], [-11.302, 3.223, 6.47], [-1.706, -0.017, 6.581], [-8.056, 5.199, 6.622], [-4.796, 3.279, 6.537], [-4.872, 0.032, 6.637], [-8.094, 3.203, 6.615], [-0.044, 2.537, 7.109], [-6.42, 2.551, 7.366], [-0.032, 0.601, 7.46], [-9.743, 2.546, 7.398], [-9.727, 0.59, 7.515], [-3.171, 2.688, 7.492], [-3.26, 0.735, 7.586], [-6.504, 0.57, 7.693], [-2.293, 3.734, 8.971], [-12.924, 3.129, 9.037], [-5.834, 2.877, 9.176], [-12.773, 0.404, 9.392], [-10.513, 3.263, 9.313], [-9.979, 0.17, 9.387], [-3.237, 0.198, 9.499], [-6.462, 0.496, 9.696], [-1.234, 3.435, 9.766], [-11.781, 2.668, 9.754], [-5.261, 3.568, 10.092], [-9.879, 3.081, 10.668], [-11.306, 1.304, 11.048], [-3.774, 1.306, 11.234], [-4.77, 4.821, 11.389], [-7.77, 1.179, 11.353], [-9.442, 1.447, 11.244], [-1.237, 3.034, 11.421], [-5.47, 1.461, 11.578], [-0.794, 1.468, 11.439], [-8.287, 2.796, 11.423], [-4.24, 2.863, 11.456], [-9.033, 4.702, 11.553], [-0.338, 4.788, 11.61], [-12.486, 2.753, 11.645], [-2.636, 2.191, 12.878], [-3.694, 3.849, 12.798], [-1.872, 4.098, 12.79], [-3.306, 0.258, 12.788], [-1.54, 0.548, 12.778], [-10.14, 0.642, 12.808], [-6.836, 2.123, 12.957], [-7.868, 3.764, 12.857], [-7.548, 0.193, 12.887], [-6.117, 4.092, 12.879], [-5.783, 0.475, 12.938], [-11.849, 0.276, 12.89], [-12.156, 3.848, 12.933], [-10.451, 4.192, 12.958], [-11.222, 2.22, 13.292], [-0.462, 4.79, 14.39], [-1.552, 3.156, 14.358], [-8.988, 4.816, 14.419], [-3.638, 1.207, 14.362], [-7.905, 1.207, 14.411], [-5.772, 3.143, 14.401], [-1.198, 1.517, 14.37], [-3.976, 2.859, 14.392], [-4.713, 4.792, 14.443], [-5.447, 1.495, 14.438], [-8.266, 2.849, 14.422], [-9.67, 1.527, 14.397], [-10.02, 3.194, 14.44], [-12.372, 1.191, 14.423], [-12.728, 2.868, 14.434], [-10.466, 4.143, 15.941], [-1.831, 4.124, 15.911], [-6.143, 4.12, 15.934], [-11.198, 2.192, 15.859], [-2.565, 2.185, 15.926], [-6.881, 2.184, 15.961], [-7.609, 0.247, 15.957], [-11.923, 0.24, 15.922], [-3.291, 0.242, 15.904], [-10.098, 0.549, 15.933], [-1.485, 0.543, 15.916], [-5.801, 0.54, 15.936], [-7.954, 3.828, 15.953], [-12.293, 3.839, 15.924], [-3.641, 3.822, 15.913], [-7.987, 1.209, 17.481], [-12.237, 1.216, 17.475], [-3.646, 1.213, 17.406], [-9.798, 1.508, 17.485], [-1.09, 1.511, 17.426], [-5.456, 1.514, 17.445], [-9.072, 4.799, 17.493], [-0.351, 4.798, 17.458], [-4.728, 4.798, 17.443], [-8.334, 2.862, 17.476], [-12.582, 2.859, 17.464], [-3.998, 2.86, 17.425], [-10.136, 3.153, 17.489], [-1.443, 3.165, 17.422], [-5.815, 3.161, 17.456], [-10.441, 4.11, 19.085], [-1.802, 4.133, 18.948], [-6.197, 4.116, 18.961], [-11.18, 2.179, 19.006], [-2.52, 2.194, 18.87], [-6.924, 2.184, 18.943], [-7.642, 0.236, 19.028], [-11.92, 0.246, 19.048], [-3.256, 0.26, 18.883], [-10.087, 0.532, 19.097], [-1.452, 0.557, 18.965], [-5.848, 0.546, 18.946], [-7.99, 3.815, 19.045], [-12.265, 3.824, 19.043], [-3.602, 3.832, 18.921]]}}], "notes_on_the_results": {"notes": ["at electron barriers under 0.37 eV the Fermi level is inside r²SCAN's own conduction band, whose electrons may hold the barrier up", "the search could add or remove atoms at the chemical potentials given, as if from a reservoir, and the interface energy includes what that gained; had the two crystals been their only source, with pure elements left over, the same cells would give 2.01 J/m², or less if those elements reacted in turn"]}, "run_times": ["structure search with the learned potential PET-MAD (259 atoms): 1,597 s on 16 vCPUs (AMD EPYC).", "r²SCAN relaxation in our DFT code (259 atoms): 1,964 s on 16 vCPUs (AMD EPYC).", "r²SCAN single point in our DFT code (259 atoms): 1,177 s on 16 vCPUs (AMD EPYC)."]}